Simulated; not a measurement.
{"formula": "W2MoTe4Se2", "space_group": "P-6m2", "property": "band gap", "method": {"name": "HSE06, without phonons or spin–orbit coupling, but for the values that name the coupling", "program": "dft", "known_error": "In our tests on 27 semiconductors to which it gave under 1 eV, HSE06 missed the measured gap by 0.2 eV on average."}, "notes": ["The change that spin–orbit coupling makes to the gap is from HSE06 made self-consistent with it.", "The gap with the coupling is the one to compare with measurement.", "In our tests on 16 gaps under 4 eV, HSE06 with the coupling was 0.2 eV narrower than measured on average, and it can be 1 eV narrower in an ionic crystal."], "caution": "Some of these results are doubtful; see the notes after them.", "structure": {"cell": {"a": 3.457, "c": 21.459}, "sites": [["W", "2g", 0, 0, 0.3161], ["Mo", "1c", "1/3", "2/3", 0], ["Te", "2h", "1/3", "2/3", 0.2307], ["Te", "2h", "1/3", "2/3", 0.4015], ["Se", "2g", 0, 0, 0.075]], "relaxed_in": "r²SCAN+rVV10", "starting_structure": "a calculated one from the Alexandria database"}, "values": {"band_gap_eV": 0.46, "gap_type": "direct", "valence_top_at": "H", "conduction_bottom_at": "H", "least_direct_gap_eV": 0.46, "band_gap_with_spin_orbit_eV": 0.11, "least_direct_gap_with_spin_orbit_eV": 0.11}, "ground_state": {"method": "r²SCAN+rVV10", "program": "dft", "energy_above_hull_meV_per_atom": 76, "band_gap_eV": 0.25, "band_gap_with_spin_orbit_eV": 0.0, "magnetic_order": "none"}, "notes_on_the_results": {"notes": ["The conduction bands are as low at K, to within 0.01 eV.", "In so narrow a gap the coupling may have inverted the bands, which this calculation doesn't check.", "The remaining notes are on the crystal's structure and ground state.", "Another structure of this formula, one from the Materials Project in space group P3m1, lies 24 meV per atom below the crystal."]}, "run_times": {"this_property": ["HSE06 single point with band energies, 4 runs (9 atoms): from 28 s (49 k-points, bands at 5 k-points) to 60 s (128 k-points, bands at 3 k-points) on 16 vCPUs (AMD EPYC), summing to 3.0 min.", "HSE06 single point, 2 runs (9 atoms): 20 s (49 k-points) and 42 s (128 k-points) on 16 vCPUs (AMD EPYC).", "HSE06+SOC single point with band energies, 3 runs (9 atoms, 49 k-points): from 2.1 min (bands at 2 k-points) to 3.2 min (bands at 3 k-points) on 32 vCPUs (AMD EPYC), summing to 8.3 min.", "Together these used 5.5 vCPU-hours."]}}